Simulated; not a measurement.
{"material": "Pt(111) on Nb₂O₅(110) (B-type pentoxide structure)", "family": "metal films on oxides and halides", "design": {"metal": "Pt(111)", "substrate": "Nb2O5(110)"}, "interface": "Pt(111) on Nb₂O₅(110) (B-type pentoxide structure)", "metal_structure": "fcc", "model": "A clean film on a clean face, at 0 K. It is strained to a common cell with at least six of its atoms to a layer, and never to a smaller one or a multiple of that, even where the two lattices match, so it usually meets the face at many different sites. The work of adhesion is the work to part them, or twice the metal's surface energy if that is less. The contact angle follows from it by the Young–Dupré equation.", "method": "r²SCAN+rVV10 with PAW at 450 eV, in the DFT code. The learned potential PET-MAD searched for the face's reconstruction and the film's placing, and DFT relaxed the lowest that it found, with the ceramic's lower half held and the film's outer layers rigid. There is no dipole correction. Each material's crystal and surface energy, and an insulator's band edges, were calculated once beforehand, and aren't among this design's timed runs.", "check_against_measurements": {"summary": "The work of adhesion was compared with published wetting, mostly read at second hand (Harding 1970, Ogino 1973, Li 1992, Gladkikh 2015, and others). Nearly all is of liquid drops, whose works were divided by 0.78, the median ratio of the liquids' measured tensions to the calculated surface energies. On 46 pairs, changes were 0.73 J/m² off, against 0.84 for predicting none, but changes of substrate alone were no better than predicting none, and Fe, Co and Ni on silica came out about 1 J/m² too low. So the least change is supported only for a change of metal. A single contact angle, fitted to all pairs, does better, at 0.60. Pairs that reacted in the laboratory were left out, though some are allowed here, such as Ti on MgO. The angle was not scored, and the height and the barrier are unchecked. Three pairs that were found later, on Y₂O₃ and BaTiO₃, were missed by 0.4 to 0.6 J/m², and leave those figures nearly as they are. Only 16 of the listed crystals were compared, so the rest are unchecked, as are films of Sb, Bi and compounds.", "properties": {"work of adhesion": {"bar": "missed, with an error in a change of 0.73 J/m² where at most 0.45 was allowed, and 73% of signs right where 80% were needed", "least_change_taken_as_resolved": "0.8 J/m²"}}, "failed": {"a work of adhesion's change between two substrates": "an error in a change of 0.68 J/m², against a bar of 0.45 and 0.60 for predicting no change"}}, "warnings": ["There is no Hubbard U, and no spin unless the metal is a magnet, so electrons that pass to the oxide's cations are poorly described."], "work_of_adhesion_J_per_m2": 1.07, "work_to_part_J_per_m2": 1.07, "work_to_part_before_sides_relax_J_per_m2": 1.42, "work_to_part_by_PET_MAD_J_per_m2": 0.67, "given_back_as_sides_relax_J_per_m2": {"film": 0.04, "ceramic": 0.31}, "contact_angle_degrees": 119, "metal_surface_energy_J_per_m2": 2.1, "ceramic_surface_energy_mean_of_both_faces_J_per_m2": 1.24, "first_layer_above_highest_ceramic_atom_angstrom": 2.1, "first_layer_to_nearest_ceramic_atom": {"Pt–O": {"least_angstrom": 2.09, "mean_angstrom": 2.83, "film_atoms": 16, "film_atoms_near_the_least": 5, "near_means_within_angstrom": 0.35}, "Pt–Nb": {"least_angstrom": 2.67, "mean_angstrom": 3.35, "film_atoms": 16, "film_atoms_near_the_least": 5, "near_means_within_angstrom": 0.35}}, "in_the_top_angstrom_of_a_cell_of_the_bare_face": "2 O and 1 Nb", "area_angstrom2": 110.4, "film_principal_strains": [0.0398, -0.0059], "angle_as_laid_between_film_shortest_in_plane_bond_and_face_shortest_repeat_degrees": 0.0, "k_mesh": [5, 2, 1], "electron_barrier_with_HSE06_edges_eV": 1.74, "ceramic_HSE06_gap_on_its_mesh_eV": 4.18, "barrier_range_over_the_middle_atoms_eV": 0.74, "barrier_definition": "The bulk's HSE06 conduction edge, lined up on the electrostatic potential at the slab's middle atoms, less the slab's r²SCAN+rVV10 Fermi level. The range is the span of those atoms' line-ups. That span is between single sites of a thin, relaxed slab, and isn't the mean's error. In 173 test designs the innermost atoms alone moved the mean by at most about 0.25 eV.", "bulk_HSE06_and_r2SCAN_edges_seconds_on_16_CPUs": 34, "crystals": ["Nb₂O₅ is indexed in C2/c, with a = 12.775 Å, b = 4.868 Å, c = 5.549 Å, β = 105.1°, as DFT relaxed it. It started from the Crystallography Open Database's entry 1528678, which PET-MAD relaxed first."], "structure_relaxed_by_PET_MAD": {"cell_angstrom": [[5.549, 0.0, 0.0], [0.568, 19.892, 0.0], [0.0, 0.0, 28.293]], "elements": ["O", "O", "O", "Nb", "Nb", "Nb", "O", "O", "O", "O", "O", "O", "O", "O", "O", "Nb", "Nb", "Nb", "O", "O", "O", "O", "O", "O", "Nb", "Nb", "Nb", "O", "O", "O", "O", "O", "O", "O", "O", "O", "Nb", "Nb", "Nb", "O", "O", "O", "O", "O", "O", "Nb", "Nb", "Nb", "O", "O", "O", "O", "O", "O", "O", "O", "O", "Nb", "Nb", "Nb", "O", "O", "O", "O", "O", "O", "Nb", "Nb", "Nb", "O", "O", "O", "O", "O", "O", "O", "O", "O", "Nb", "Nb", "Nb", "O", "O", "O", "Pt", "Pt", "Pt", "Pt", "Pt", "Pt", "Pt", "Pt", "Pt", "Pt", "Pt", "Pt", "Pt", "Pt", "Pt", "Pt", "Pt", "Pt", "Pt", "Pt", "Pt", "Pt", "Pt", "Pt", "Pt", "Pt", "Pt", "Pt", "Pt", "Pt", "Pt", "Pt", "Pt", "Pt", "Pt", "Pt", "Pt", "Pt", "Pt", "Pt", "Pt", "Pt", "Pt", "Pt", "Pt", "Pt", "Pt", "Pt", "Pt", "Pt", "Pt", "Pt", "Pt", "Pt", "Pt", "Pt", "Pt", "Pt", "Pt", "Pt", "Pt", "Pt", "Pt", "Pt"], "positions_angstrom": [[5.2, 4.59, 5.5], [3.54, 11.22, 5.5], [1.88, 17.851, 5.5], [0.198, 2.82, 6.123], [4.086, 9.451, 6.123], [2.426, 16.082, 6.123], [0.238, 0.98, 5.635], [4.127, 7.611, 5.635], [2.467, 14.241, 5.635], [2.701, 0.565, 6.574], [1.041, 7.196, 6.574], [4.93, 13.827, 6.574], [1.877, 3.055, 6.653], [5.766, 9.686, 6.653], [4.106, 16.317, 6.653], [4.892, 6.073, 6.728], [3.232, 12.704, 6.728], [1.572, 19.334, 6.728], [4.564, 2.692, 7.504], [2.904, 9.323, 7.504], [1.244, 15.953, 7.504], [3.436, 5.454, 7.614], [1.776, 12.084, 7.614], [5.664, 18.715, 7.614], [2.927, 1.779, 7.975], [1.267, 8.409, 7.975], [5.156, 15.04, 7.975], [0.596, 5.135, 8.11], [4.485, 11.765, 8.11], [2.825, 18.396, 8.11], [1.062, 0.92, 8.455], [4.951, 7.551, 8.455], [3.291, 14.182, 8.455], [3.86, 0.566, 9.093], [2.2, 7.197, 9.093], [0.54, 13.828, 9.093], [2.033, 5.09, 9.238], [0.373, 11.721, 9.238], [4.262, 18.351, 9.238], [2.501, 3.235, 9.247], [0.841, 9.866, 9.247], [4.73, 16.496, 9.247], [5.319, 2.912, 10.265], [3.648, 9.518, 10.305], [2.006, 16.163, 10.285], [0.177, 1.113, 10.197], [4.015, 7.722, 10.194], [2.358, 14.383, 10.186], [3.898, 5.545, 10.272], [2.248, 12.145, 10.304], [0.588, 18.809, 10.288], [1.15, 5.235, 10.968], [5.066, 11.874, 10.98], [3.405, 18.528, 10.961], [1.663, 1.079, 11.279], [5.533, 7.679, 11.266], [3.896, 14.33, 11.259], [4.768, 4.378, 11.484], [3.15, 11.028, 11.525], [1.498, 17.704, 11.519], [4.418, 0.77, 11.728], [2.724, 7.341, 11.782], [1.1, 13.989, 11.75], [3.19, 3.546, 12.148], [1.678, 10.089, 12.3], [5.571, 16.762, 12.25], [2.917, 0.138, 12.544], [1.149, 6.747, 12.517], [5.069, 13.419, 12.49], [0.358, 3.118, 12.889], [4.402, 9.839, 12.882], [2.728, 16.464, 12.86], [5.046, 5.602, 12.85], [3.43, 12.278, 12.876], [1.769, 18.938, 12.861], [1.976, 5.318, 13.862], [5.938, 12.038, 13.851], [4.315, 18.674, 13.684], [1.974, 3.373, 13.56], [0.409, 10.082, 13.678], [4.289, 16.722, 13.629], [2.704, 1.534, 13.932], [0.78, 8.001, 13.963], [4.823, 14.742, 13.918], [4.501, 4.828, 16.039], [3.647, 22.15, 15.972], [4.606, 9.782, 16.112], [3.22, 7.343, 16.107], [7.278, 4.9, 15.916], [6.389, 22.212, 16.064], [4.763, 14.745, 15.999], [3.306, 12.241, 16.048], [7.438, 9.817, 16.1], [5.976, 7.387, 15.975], [4.922, 19.67, 16.135], [3.413, 17.216, 16.142], [7.539, 14.78, 16.066], [6.103, 12.293, 15.956], [7.66, 19.646, 16.148], [6.214, 17.236, 16.09], [5.87, 5.719, 18.237], [4.925, 23.074, 18.246], [5.995, 10.66, 18.326], [4.56, 8.138, 18.34], [3.088, 5.653, 18.3], [7.726, 23.152, 18.235], [6.111, 15.571, 18.308], [4.67, 13.119, 18.276], [3.227, 10.652, 18.353], [7.325, 8.156, 18.34], [6.262, 20.612, 18.324], [4.809, 18.07, 18.363], [3.353, 15.556, 18.325], [7.418, 13.096, 18.263], [3.482, 20.604, 18.343], [7.579, 18.081, 18.374], [7.228, 6.513, 20.527], [5.77, 4.026, 20.527], [7.37, 11.486, 20.527], [5.912, 8.999, 20.527], [4.453, 6.513, 20.527], [2.995, 4.026, 20.527], [7.512, 16.459, 20.527], [6.054, 13.972, 20.527], [4.596, 11.486, 20.527], [3.137, 8.999, 20.527], [7.654, 21.432, 20.527], [6.196, 18.945, 20.527], [4.738, 16.459, 20.527], [3.28, 13.972, 20.527], [4.88, 21.432, 20.527], [3.422, 18.945, 20.527], [4.406, 4.855, 22.793], [3.516, 22.26, 22.793], [4.548, 9.828, 22.793], [3.09, 7.341, 22.793], [7.18, 4.855, 22.793], [6.291, 22.26, 22.793], [4.69, 14.801, 22.793], [3.232, 12.314, 22.793], [7.322, 9.828, 22.793], [5.864, 7.341, 22.793], [4.832, 19.774, 22.793], [3.374, 17.288, 22.793], [7.465, 14.801, 22.793], [6.006, 12.314, 22.793], [7.607, 19.774, 22.793], [6.148, 17.288, 22.793]]}, "structure_relaxed_by_DFT": {"cell_angstrom": [[5.549, 0.0, 0.0], [0.568, 19.892, 0.0], [0.0, 0.0, 28.293]], "elements": ["O", "O", "O", "Nb", "Nb", "Nb", "O", "O", "O", "O", "O", "O", "O", "O", "O", "Nb", "Nb", "Nb", "O", "O", "O", "O", "O", "O", "Nb", "Nb", "Nb", "O", "O", "O", "O", "O", "O", "O", "O", "O", "Nb", "Nb", "Nb", "O", "O", "O", "O", "O", "O", "Nb", "Nb", "Nb", "O", "O", "O", "O", "O", "O", "O", "O", "O", "Nb", "Nb", "Nb", "O", "O", "O", "O", "O", "O", "Nb", "Nb", "Nb", "O", "O", "O", "O", "O", "O", "O", "O", "O", "Nb", "Nb", "Nb", "O", "O", "O", "Pt", "Pt", "Pt", "Pt", "Pt", "Pt", "Pt", "Pt", "Pt", "Pt", "Pt", "Pt", "Pt", "Pt", "Pt", "Pt", "Pt", "Pt", "Pt", "Pt", "Pt", "Pt", "Pt", "Pt", "Pt", "Pt", "Pt", "Pt", "Pt", "Pt", "Pt", "Pt", "Pt", "Pt", "Pt", "Pt", "Pt", "Pt", "Pt", "Pt", "Pt", "Pt", "Pt", "Pt", "Pt", "Pt", "Pt", "Pt", "Pt", "Pt", "Pt", "Pt", "Pt", "Pt", "Pt", "Pt", "Pt", "Pt", "Pt", "Pt", "Pt", "Pt", "Pt", "Pt"], "positions_angstrom": [[5.2, 4.59, 5.5], [3.54, 11.22, 5.5], [1.88, 17.851, 5.5], [0.198, 2.82, 6.123], [4.086, 9.451, 6.123], [2.426, 16.082, 6.123], [0.238, 0.98, 5.635], [4.127, 7.611, 5.635], [2.467, 14.241, 5.635], [2.701, 0.565, 6.574], [1.041, 7.196, 6.574], [4.93, 13.827, 6.574], [1.877, 3.055, 6.653], [5.766, 9.686, 6.653], [4.106, 16.317, 6.653], [4.892, 6.073, 6.728], [3.232, 12.704, 6.728], [1.572, 19.334, 6.728], [4.564, 2.692, 7.504], [2.904, 9.323, 7.504], [1.244, 15.953, 7.504], [3.436, 5.454, 7.614], [1.776, 12.084, 7.614], [5.664, 18.715, 7.614], [2.927, 1.779, 7.975], [1.267, 8.409, 7.975], [5.156, 15.04, 7.975], [0.596, 5.135, 8.11], [4.485, 11.765, 8.11], [2.825, 18.396, 8.11], [1.062, 0.92, 8.455], [4.951, 7.551, 8.455], [3.291, 14.182, 8.455], [3.86, 0.566, 9.093], [2.2, 7.197, 9.093], [0.54, 13.828, 9.093], [2.033, 5.09, 9.238], [0.373, 11.721, 9.238], [4.262, 18.351, 9.238], [2.501, 3.235, 9.247], [0.841, 9.866, 9.247], [4.73, 16.496, 9.247], [5.328, 2.929, 10.243], [3.656, 9.54, 10.266], [2.02, 16.187, 10.263], [0.163, 1.126, 10.179], [4.008, 7.738, 10.177], [2.358, 14.393, 10.178], [3.885, 5.546, 10.264], [2.235, 12.16, 10.298], [0.589, 18.816, 10.279], [1.137, 5.231, 10.95], [5.054, 11.875, 10.963], [3.413, 18.534, 10.952], [1.662, 1.079, 11.25], [5.513, 7.67, 11.246], [3.873, 14.31, 11.248], [4.73, 4.369, 11.487], [3.147, 11.035, 11.513], [1.506, 17.711, 11.511], [4.418, 0.793, 11.698], [2.703, 7.362, 11.739], [1.069, 14.022, 11.723], [3.168, 3.541, 12.141], [1.667, 10.077, 12.233], [5.579, 16.772, 12.214], [2.914, 0.161, 12.515], [1.158, 6.717, 12.486], [5.08, 13.408, 12.503], [0.323, 3.116, 12.886], [4.357, 9.832, 12.848], [2.72, 16.498, 12.844], [5.014, 5.605, 12.834], [3.406, 12.284, 12.872], [1.77, 18.963, 12.851], [1.958, 5.332, 13.782], [5.927, 12.019, 13.755], [4.33, 18.722, 13.666], [1.932, 3.374, 13.565], [0.39, 10.036, 13.607], [4.289, 16.759, 13.597], [2.707, 1.55, 13.881], [0.752, 7.997, 13.883], [4.794, 14.774, 13.858], [4.519, 4.836, 16.008], [3.641, 22.123, 15.911], [4.593, 9.801, 16.019], [3.219, 7.371, 16.047], [7.292, 4.931, 15.869], [6.396, 22.225, 15.997], [4.715, 14.684, 15.94], [3.264, 12.227, 15.971], [7.41, 9.839, 16.005], [5.969, 7.417, 15.928], [4.869, 19.616, 16.016], [3.376, 17.171, 16.07], [7.5, 14.738, 16.013], [6.057, 12.269, 15.884], [7.61, 19.616, 16.059], [6.175, 17.186, 16.008], [5.877, 5.703, 18.172], [4.92, 23.053, 18.178], [5.983, 10.657, 18.233], [4.558, 8.144, 18.25], [3.081, 5.659, 18.218], [7.731, 23.13, 18.166], [6.094, 15.571, 18.232], [4.665, 13.115, 18.193], [3.216, 10.645, 18.255], [7.314, 8.164, 18.247], [6.234, 20.586, 18.22], [4.789, 18.072, 18.265], [3.336, 15.548, 18.247], [7.412, 13.083, 18.195], [3.464, 20.594, 18.24], [7.557, 18.073, 18.27], [7.211, 6.511, 20.416], [5.753, 4.024, 20.416], [7.353, 11.484, 20.416], [5.895, 8.997, 20.416], [4.437, 6.511, 20.416], [2.979, 4.024, 20.416], [7.495, 16.457, 20.416], [6.037, 13.97, 20.416], [4.579, 11.484, 20.416], [3.121, 8.997, 20.416], [7.638, 21.43, 20.416], [6.179, 18.944, 20.416], [4.721, 16.457, 20.416], [3.263, 13.97, 20.416], [4.863, 21.43, 20.416], [3.405, 18.944, 20.416], [4.39, 4.853, 22.683], [3.5, 22.259, 22.683], [4.532, 9.826, 22.683], [3.073, 7.34, 22.683], [7.164, 4.853, 22.683], [6.274, 22.259, 22.683], [4.674, 14.799, 22.683], [3.216, 12.313, 22.683], [7.306, 9.826, 22.683], [5.848, 7.34, 22.683], [4.816, 19.772, 22.683], [3.358, 17.286, 22.683], [7.448, 14.799, 22.683], [5.99, 12.313, 22.683], [7.59, 19.772, 22.683], [6.132, 17.286, 22.683]]}, "run_times": ["search of a film's placings with PET-MAD (148 atoms): 198 s on 16 vCPUs (AMD EPYC).", "r²SCAN+rVV10 relaxation of a slab, 5 runs (64 to 148 atoms): 130 to 826 s each on 16 vCPUs (AMD EPYC).", "r²SCAN+rVV10 levels of a slab (148 atoms): 195 s on 16 vCPUs (Intel Xeon)."]}